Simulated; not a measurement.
{"formula": "YCrIrO6", "space_group": "P-31c", "property": "Mössbauer parameters", "of": {"nucleus": "193Ir"}, "method": {"name": "r²SCAN", "program": "dft", "known_error": "These runs use the DFT code's usual PAW data, as the ground state did."}, "notes": ["The hyperfine field rests on the calculated magnetic order, leaves out its orbital and dipolar parts, which can be as large, and isn't given as a value. It has hardly been tested at this nucleus, and may be several times off.", "Spin–orbit coupling is left out, which can move the gradients at and beside Ir. In our tests it moved some heavy elements' by next to nothing, and Bi's in Bi₂Se₃ by over half.", "The gradients are those of the magnetic state, whose order, uneven filling of the orbitals or slight distortion can give a site a gradient or an asymmetry that the structure's symmetry forbids.", "The gradient at Ir depends on how its open d shell is filled, which spin–orbit coupling, left out here, can change. In our tests on four salts of Fe with nearly degenerate d orbitals, the splittings were mostly 1.6 to 3 times too large.", "The remaining notes are on the crystal's structure and ground state.", "The magnetic orders were compared without spin–orbit coupling, which is strong on Ir, and can change which is lowest.", "r²SCAN+U can choose the wrong magnetic order, or give one to a crystal that really has none."], "caution": "The crystal's structure or ground state is in some doubt; see the notes after the results.", "values": {"sites": {"Ir": {"isomer_shift_mm_per_s": 0.46, "quadrupole_splitting_mm_per_s": 0.93, "Vzz_1e21_V_per_m2": 6.04, "asymmetry": 0, "Vzz_axis": "along c", "contact_hyperfine_field_T": null}}}, "structure": {"cell": {"a": 5.083, "c": 9.688}, "sites": [["Y", "2b", 0, 0, 0], ["Cr", "2c", "1/3", "2/3", 0.25], ["Ir", "2d", "2/3", "1/3", 0.25], ["O", "12i", 0.0027, 0.3631, 0.6405]], "relaxed_in": "r²SCAN+U (U = 1 eV on Cr)", "starting_structure": "a calculated one from the Open Quantum Materials Database"}, "ground_state": {"method": "r²SCAN+U", "program": "dft", "energy_above_hull_meV_per_atom": 46, "magnetic_order": "antiferromagnetic", "kind_of_order_is_decided_in_this_method": false}, "notes_on_the_results": {"notes": ["The parameters are for atoms at rest. Velocities are for the γ ray of 73 keV. They are calculated without the U, on the structure and in the magnetic order that r²SCAN+U gave. The splitting has the sign of eQVzz, for the ground level's tabulated quadrupole moment Q of +751 mb (Stone, IAEA, INDC(NDS)-0833, 2021).", "At Ir the calculation gives a contact hyperfine field of size 96.0 T.", "By Löwdin's projections in the DFT code, Ir's d orbitals hold 6.65 electrons, and dxy + dx²−y² − (dxz + dyz)/2 − dz² is −0.01, with z along the axis of Vzz. These counts move charge from anions to cations, so they compare only between sites with like neighbours, and to about 0.03 electron. A positive imbalance makes Vzz more positive, but uneven p orbitals, which aren't counted, often outweigh it.", "The isomer shift is against Ir metal, from the density at the nucleus by a straight line that is fitted to the measured shifts of 7 sites. So few sites make the known error itself unsure, and five of them are complex ions, which we calculated in salts of our own choice.", "The remaining notes are on the crystal's structure and ground state.", "The crystal has moments on Ir, which has no U, and in our tests on such compounds the gap in r²SCAN+U was typically a third of HSE06's."]}, "run_times": {"this_property": ["r²SCAN single point with electric field gradients (18 atoms, 256 k-points, spin-polarised): 3.1 min on 4 vCPUs (Intel Xeon).", "r²SCAN single point (18 atoms, 48 k-points, spin-polarised): 18 s on 4 vCPUs (AMD EPYC).", "r²SCAN single point (18 atoms, 256 k-points, spin-polarised): 13 s on 16 vCPUs (AMD EPYC).", "r²SCAN single point (18 atoms, 256 k-points, spin-polarised): 37 s on 16 vCPUs (AMD EPYC).", "Together these used 27 vCPU-minutes."]}}